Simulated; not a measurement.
{"property": "hyperfine couplings of a paramagnetic defect, as ESR and ENDOR would see them", "host": "α-quartz SiO₂", "formula": "SiO2", "defect": "F on a site of O next to an interstitial H", "symbol": "F_O–H_i", "charge": -1, "spin_S": "1/2", "method": "Every coupling is calculated by DFT, and not measured, in the plane-wave PAW program VASP 6.6.1 (a patched build), with the tensors as in Szász, Hornos, Marsman and Gali (Phys. Rev. B 88, 075202). Each is under its method's name: the screened hybrid HSE06; DD-PBE0, an unscreened hybrid with a share of 1/ε∞ = 0.417 of exact exchange (with ε∞ from r²SCAN in our DFT code); the meta-GGA r²SCAN; or the GGA PBEsol. With less exact exchange a trapped carrier tends to spread further. The cell has 144 sites, on r²SCAN's lattice from our DFT code, with the Γ point alone, a cutoff of 400 eV and the PAW files F, H, O and Si_GW. The starting structure and the spin came from an earlier search over sites, shapes and spins, in r²SCAN and HSE06 in our DFT code. HSE06 relaxed it at that spin, aiming at forces under 0.05 eV/Å. Each method was then made self-consistent at that one structure and spin, from HSE06's orbitals. The contact term includes VASP's perturbative term for the core's polarisation at F and O, which VASP finds with a GGA's potential in every method. It leaves out the frozen core's polarisation at Si. The calculation is scalar-relativistic, with no spin–orbit coupling, and so has no g shift and no orbital term. It has no vibrations either. Nuclear spins, moments and abundances are from EasySpin's table, after Stone (IAEA INDC(NDS)-0658 and 0650).", "lab_check": "For nuclei other than transition-metal guests' own, the method passed its check against 73 measured couplings of 45 centres: HSE06's median error in a coupling's size was 7%, with 65 within 30%. DD-PBE0's was 7%, r²SCAN's 10% and PBEsol's 19%. HSE06's median error in 16 measured quadrupole couplings' sizes was 8%, and 58 of 71 centres had the point group of their source's model. Signs weren't checked, and many of the measured values were read from abstracts or from others' tables. Another 8 measured centres have no finished calculation.", "known_error": "In tests in HSE06 on a few centres, the largest coupling of the atom with the most spin changed by up to 7% in a cell twice as large (5 centres, in SiC, AlN, Si₃N₄ and HfO₂), by up to 3% with a higher cutoff and finer grids (9 centres), and by under 1% when relaxed further (10). In the first two of those tests, weaker couplings changed by up to 11% and 6%. All of those were at the Γ point. For five more centres in smaller cells of InGaZnO₄, In₂O₃ and ZnO, three of them at a mean-value point, the higher cutoff and finer grids changed none by over 4%. In narrower gaps the spin reaches further, and the errors are larger: for Se⁺ in Si, in PBEsol, 512 sites on a mesh changed the nearest Si's coupling by about 20%, and a weaker one by over a factor of two. Each PAW file was tested on a few small radicals or free ions, against all-electron X2C in PySCF in the same functional, with the coupling's operator by our own code. Each isotope below has VASP's error in a for the worst test with s-like spin, and for the worst with pure p or d spin, whose a comes from polarisation alone, where there was such a test. Those errors are percentages of the all-electron HSE06 value, and a positive one lies on the side away from zero. With p or d spin, much of r²SCAN's and PBEsol's difference from HSE06 in a is this error in the core's treatment, so b and the atoms' spins compare the functionals more fairly. The field gradients weren't tested in that way. Quadrupole couplings of B, Zn, Ga, Ge and In may be somewhat off. Searching 61 defects again, with three times the random moves, found a lower state at 7 of their 183 stable charges (4%).", "definitions": "Couplings are for H = S·A·I, with the state's whole spin S, and include the sign of the isotope's magnetic moment. The isotropic part a is the contact term. The axial part b is half of the dipolar principal value of largest size, so an axial tensor has a + 2b along its axis and a − b across it. At g = 2, 28.0 MHz splits a line by 1 mT. Vzz is the electric field gradient's principal value of largest size, and η is |Vxx − Vyy|/|Vzz|. In the methods other than HSE06, b and Vzz are from the principal values whose axes lie nearest to HSE06's. An atom's spin is the net spin, in electrons, of all the space that is nearer to it than to any other atom, so a vacancy's is shared among its neighbours. The parts by angular momentum are those within its PAW sphere, which misses much of a diffuse orbital and can take in some of a neighbour's. Places are in Å from the defect's middle. They and the axes are in the Cartesian frame of the primitive cell below. A small v is a vacancy.", "notes": ["In the search this charge was never the lowest, at any Fermi level in the gap, so it would be seen only out of equilibrium, as after light or irradiation."], "structure_in_HSE06": {"in_words": "One F lies between the sites, with 1 Si at 1.68 Å and 1 H at 2.17 Å. One H lies between the sites, with 2 Si at 1.63 to 1.82 Å. A 2-fold site of O is empty, 1.50 Å from the F and 1.42 Å from the H. Those two atoms are 2.17 Å apart.", "atoms_as_element_x_y_z_spin": ["F 0.83 -0.74 0.28 0.04", "H -0.82 0.24 -0.71 0.24", "Si 0.74 0.69 -0.59 0.11", "Si -1.35 0.87 0.91 0.40"]}, "spin_on_all_atoms_by_element": {"HSE06": {"F": 0.04, "H": 0.24, "O": 0.2, "Si": 0.52}, "DD-PBE0": {"F": 0.04, "H": 0.24, "O": 0.2, "Si": 0.53}, "r²SCAN": {"F": 0.04, "H": 0.23, "O": 0.21, "Si": 0.52}, "PBEsol": {"F": 0.04, "H": 0.24, "O": 0.22, "Si": 0.5}}, "isotopes": {"¹H": {"I": "1/2", "γ/2π_MHz/T": 42.577, "natural_abundance_percent": 99.9885, "tests_on_radicals": {"with s-like spin": {"all_electron_a_in_HSE06_MHz": 1440, "VASP's_error_percent": {"HSE06": 0, "r²SCAN": 1, "PBEsol": 0}}}}, "¹⁹F": {"I": "1/2", "γ/2π_MHz/T": 40.078, "natural_abundance_percent": 100.0, "tests_on_radicals": {"with s-like spin": {"all_electron_a_in_HSE06_MHz": 999, "VASP's_error_percent": {"HSE06": -1, "r²SCAN": 7, "PBEsol": 0}}, "with pure p spin": {"all_electron_a_in_HSE06_MHz": 153, "VASP's_error_percent": {"HSE06": 32, "r²SCAN": 205, "PBEsol": 59}}, "VASP's_error_in_b_in_HSE06_percent": 1}}, "²⁹Si": {"I": "1/2", "γ/2π_MHz/T": -8.465, "natural_abundance_percent": 4.6832, "tests_on_radicals": {"with s-like spin": {"all_electron_a_in_HSE06_MHz": -416, "VASP's_error_percent": {"HSE06": 1, "r²SCAN": -5, "PBEsol": 2}}, "with pure p spin": {"all_electron_a_in_HSE06_MHz": -145, "VASP's_error_percent": {"HSE06": 3, "r²SCAN": -15, "PBEsol": 8}}, "VASP's_error_in_b_in_HSE06_percent": -1}}, "¹⁷O": {"I": "5/2", "γ/2π_MHz/T": -5.774, "Q_barn": -0.0256, "natural_abundance_percent": 0.038, "tests_on_radicals": {"with s-like spin": {"all_electron_a_in_HSE06_MHz": -275, "VASP's_error_percent": {"HSE06": 3, "r²SCAN": 15, "PBEsol": 6}}, "with pure p spin": {"all_electron_a_in_HSE06_MHz": -58.8, "VASP's_error_percent": {"HSE06": 5, "r²SCAN": 69, "PBEsol": 19}}, "VASP's_error_in_b_in_HSE06_percent": 2}}}, "about_the_shells": "No symmetry was imposed on the runs. The approximate point group has those of the crystal's operations that keep the nearby atoms within 0.07 Å (0.2 Å in a flexible network, if its bonds match), and the main spins and their couplings within 15%, in HSE06 or on a mesh if one was run. Spins and tensors are averaged over it, since the supercell and its k-point often have less symmetry than the defect. Where they split like nuclei by more than that, the group found is too low. A shell is the nuclei of one element that lie about as far from the defect's middle and whose principal values match within about 5% of the largest, by symmetry or by chance. Its values are their mean, and its place, neighbours and axis are those of one of them. Only the defect's own atoms, those with the most spin and the most strongly coupled are given, and none that lies nearly as close to the defect's image in the next cell. The values are for one frozen structure, whose spin can be gathered on fewer atoms than ESR finds. A real centre that hops or tunnels between like distortions shows their average, and one on another of the host's sites may differ.", "approximate_point_group": "C1", "shells": [{"nucleus": "¹H", "count": 1, "role": "the defect's own", "place_Å": "-0.82 0.24 -0.71", "from_the_nearest_atom_with_the_most_spin_Å": 1.82, "neighbours": "2 Si at 1.63 to 1.82 Å", "spin_on_each_atom": {"HSE06": 0.238, "DD-PBE0": 0.24, "r²SCAN": 0.232, "PBEsol": 0.237}, "spin_in_its_sphere_in_HSE06": {"s": 0.103}, "isotropic_a_MHz": {"HSE06": 401, "DD-PBE0": 409, "r²SCAN": 410, "PBEsol": 373}, "axial_b_MHz": {"HSE06": 3.08, "DD-PBE0": 3.2, "r²SCAN": 3.01, "PBEsol": 2.7}, "principal_values_in_HSE06_MHz": [407, 401, 395]}, {"nucleus": "¹⁹F", "count": 1, "role": "the defect's own", "place_Å": "0.83 -0.74 0.28", "from_the_nearest_atom_with_the_most_spin_Å": 2.79, "neighbours": "1 Si at 1.68 Å", "spin_on_each_atom": {"HSE06": 0.04, "DD-PBE0": 0.039, "r²SCAN": 0.041, "PBEsol": 0.043}, "spin_in_its_sphere_in_HSE06": {"p": 0.021}, "isotropic_a_MHz": {"HSE06": 38.6, "DD-PBE0": 42.7, "r²SCAN": 56.1, "PBEsol": 28.1}, "core's_part_of_a_in_HSE06_MHz": -32.9, "axial_b_MHz": {"HSE06": 55.0, "DD-PBE0": 53.3, "r²SCAN": 58.8, "PBEsol": 58.5}, "principal_values_in_HSE06_MHz": [149, -19.2, -13.6], "axis_of_b_in_HSE06": "-0.09 0.68 0.73"}, {"nucleus": "²⁹Si", "count": 1, "role": "the one with the most spin in HSE06", "place_Å": "-1.35 0.87 0.91", "neighbours": "3 O at 1.64 to 1.66 Å, 1 H at 1.82 Å and 1 Si at 2.58 Å", "spin_on_each_atom": {"HSE06": 0.399, "DD-PBE0": 0.407, "r²SCAN": 0.399, "PBEsol": 0.374}, "spin_in_its_sphere_in_HSE06": {"s": 0.083, "p": 0.099, "d": 0.021}, "isotropic_a_MHz": {"HSE06": -778, "DD-PBE0": -792, "r²SCAN": -777, "PBEsol": -747}, "axial_b_MHz": {"HSE06": -37.8, "DD-PBE0": -39.2, "r²SCAN": -38.0, "PBEsol": -34.0}, "principal_values_in_HSE06_MHz": [-854, -745, -737], "axis_of_b_in_HSE06": "0.97 0.15 -0.18"}, {"nucleus": "¹⁷O", "count": 1, "place_Å": "-1.37 1.85 2.25", "from_the_nearest_atom_with_the_most_spin_Å": 1.66, "neighbours": "2 Si at 1.60 to 1.66 Å", "spin_on_each_atom": {"HSE06": 0.086, "DD-PBE0": 0.085, "r²SCAN": 0.088, "PBEsol": 0.088}, "spin_in_its_sphere_in_HSE06": {"s": 0.006, "p": 0.06}, "isotropic_a_MHz": {"HSE06": -53.7, "DD-PBE0": -55.9, "r²SCAN": -58.0, "PBEsol": -51.1}, "core's_part_of_a_in_HSE06_MHz": 10.2, "axial_b_MHz": {"HSE06": -13.8, "DD-PBE0": -13.8, "r²SCAN": -14.3, "PBEsol": -13.5}, "principal_values_in_HSE06_MHz": [-81.2, -40.5, -39.3], "axis_of_b_in_HSE06": "-0.66 0.32 0.68", "quadrupole_coupling_eQVzz/h_MHz": {"HSE06": -4.78, "DD-PBE0": -4.88, "r²SCAN": -4.52, "PBEsol": -4.51}, "η_in_HSE06": 0.41}, {"nucleus": "²⁹Si", "count": 1, "place_Å": "0.74 0.69 -0.59", "from_the_nearest_atom_with_the_most_spin_Å": 2.58, "neighbours": "1 H at 1.63 Å, 3 O at 1.67 to 1.71 Å, 1 F at 1.68 Å and 1 Si at 2.58 Å", "spin_on_each_atom": {"HSE06": 0.11, "DD-PBE0": 0.11, "r²SCAN": 0.108, "PBEsol": 0.108}, "spin_in_its_sphere_in_HSE06": {"s": -0.002, "p": 0.02, "d": 0.025}, "isotropic_a_MHz": {"HSE06": 23.8, "DD-PBE0": 30.0, "r²SCAN": 21.4, "PBEsol": 9.46}, "axial_b_MHz": {"HSE06": -9.12, "DD-PBE0": -9.02, "r²SCAN": -9.12, "PBEsol": -9.15}, "principal_values_in_HSE06_MHz": [33.2, 32.6, 5.56], "axis_of_b_in_HSE06": "0.13 0.47 0.87"}, {"nucleus": "¹⁷O", "count": 1, "place_Å": "-1.89 -0.56 1.53", "from_the_nearest_atom_with_the_most_spin_Å": 1.65, "neighbours": "2 Si at 1.61 to 1.65 Å", "spin_on_each_atom": {"HSE06": 0.015, "DD-PBE0": 0.014, "r²SCAN": 0.014, "PBEsol": 0.016}, "spin_in_its_sphere_in_HSE06": {"s": 0.002, "p": 0.009}, "isotropic_a_MHz": {"HSE06": -14.6, "DD-PBE0": -14.2, "r²SCAN": -15.0, "PBEsol": -14.9}, "core's_part_of_a_in_HSE06_MHz": 1.41, "axial_b_MHz": {"HSE06": -2.41, "DD-PBE0": -2.39, "r²SCAN": -2.5, "PBEsol": -2.41}, "principal_values_in_HSE06_MHz": [-19.4, -12.4, -12.0], "axis_of_b_in_HSE06": "0.81 0.57 0.09", "quadrupole_coupling_eQVzz/h_MHz": {"HSE06": -5.87, "DD-PBE0": -5.97, "r²SCAN": -5.64, "PBEsol": -5.57}, "η_in_HSE06": 0.14}, {"nucleus": "¹⁷O", "count": 1, "place_Å": "2.16 1.24 0.12", "from_the_nearest_atom_with_the_most_spin_Å": 3.62, "neighbours": "2 Si at 1.59 to 1.68 Å", "spin_on_each_atom": {"HSE06": 0.023, "DD-PBE0": 0.022, "r²SCAN": 0.024, "PBEsol": 0.024}, "spin_in_its_sphere_in_HSE06": {"s": 0.002, "p": 0.012}, "isotropic_a_MHz": {"HSE06": -13.1, "DD-PBE0": -13.4, "r²SCAN": -14.8, "PBEsol": -12.8}, "core's_part_of_a_in_HSE06_MHz": 1.92, "axial_b_MHz": {"HSE06": -2.8, "DD-PBE0": -2.79, "r²SCAN": -3.18, "PBEsol": -2.83}, "principal_values_in_HSE06_MHz": [-18.7, -10.4, -10.2], "axis_of_b_in_HSE06": "0.89 -0.01 -0.46", "quadrupole_coupling_eQVzz/h_MHz": {"HSE06": -5.52, "DD-PBE0": -5.61, "r²SCAN": -5.26, "PBEsol": -5.23}, "η_in_HSE06": 0.16}, {"nucleus": "¹⁷O", "count": 1, "place_Å": "0.32 2.23 -1.19", "from_the_nearest_atom_with_the_most_spin_Å": 3.02, "neighbours": "2 Si at 1.59 to 1.71 Å", "spin_on_each_atom": {"HSE06": 0.028, "DD-PBE0": 0.027, "r²SCAN": 0.029, "PBEsol": 0.031}, "spin_in_its_sphere_in_HSE06": {"s": 0.001, "p": 0.012}, "isotropic_a_MHz": {"HSE06": -10.2, "DD-PBE0": -9.83, "r²SCAN": -13.5, "PBEsol": -10.4}, "core's_part_of_a_in_HSE06_MHz": 1.99, "axial_b_MHz": {"HSE06": -3.24, "DD-PBE0": -3.18, "r²SCAN": -3.41, "PBEsol": -3.45}, "principal_values_in_HSE06_MHz": [-16.7, -7.06, -6.93], "axis_of_b_in_HSE06": "-0.03 0.31 0.95", "quadrupole_coupling_eQVzz/h_MHz": {"HSE06": -5.63, "DD-PBE0": -5.73, "r²SCAN": -5.4, "PBEsol": -5.31}, "η_in_HSE06": 0.21}], "agreement_between_methods": {"about": "Each is against HSE06. The overlap is 1 − Σ|s − s′|/Σ(|s| + |s′|) over all atoms, and is 1 where their spins are the same. The counts and the mean are over the shells above that have a principal value of 5 MHz or more in HSE06, and the mean is of the changes' sizes, in the principal value whose axis lies nearest to that of HSE06's largest.", "DD-PBE0": {"overlap_of_the_atoms'_spins": 0.99, "shells_with_the_same_sign_of_a": "8 of 8", "same_strongest_shell": true, "mean_change_in_the_largest_principal_value_percent": 4}, "r²SCAN": {"overlap_of_the_atoms'_spins": 0.99, "shells_with_the_same_sign_of_a": "8 of 8", "same_strongest_shell": true, "mean_change_in_the_largest_principal_value_percent": 9}, "PBEsol": {"overlap_of_the_atoms'_spins": 0.97, "shells_with_the_same_sign_of_a": "8 of 8", "same_strongest_shell": true, "mean_change_in_the_largest_principal_value_percent": 9}}, "host_crystal": {"space_group": "P3_221", "primitive_cell_Å": ["4.9192 0.0000 0.0000", "-2.4596 4.2602 0.0000", "0.0000 0.0000 5.4160"], "supercell_matrix": [[-2, 1, 0], [-2, -3, 0], [2, 1, 2]], "nearest_image_Å": 13}, "run_times": ["a rough start in PBEsol or PBEsol+U, an HSE06 relaxation, and the couplings in HSE06 and then in the three other methods, in VASP (145 atoms): 4,779 s on 16 vCPUs (AMD EPYC)."]}